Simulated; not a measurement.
{"formula": "Ba2TiO4", "space_group": "I4/mmm", "property": "lattice thermal conductivity", "of": {"temperature_K": 300}, "method": {"name": "harmonic phonons by finite displacements in r²SCAN", "program": "Our DFT code for the forces and phonopy 4.13 for the interpolation, with our own scripts for the force constants and sums", "known_error": "In our tests of r²SCAN, 11 of 136 crystals with a measured structure had an imaginary mode, and in 7 crystals whose lowest mode was at 20i to 73i cm⁻¹, VASP's lay within 9 cm⁻¹ of it."}, "notes": ["Wavevectors q are in the reciprocal axes of the conventional cell.", "The remaining notes are on the crystal's structure and ground state.", "The gap in r²SCAN is typically 20 to 30% too narrow, by our tests."], "values": {"conductivity_W_per_m_K": null}, "structure": {"cell": {"a": 4.006, "c": 13.346}, "sites": [["Ba", "4e", 0, 0, 0.3554], ["Ti", "2a", 0, 0, 0], ["O", "4c", 0, 0.5, 0], ["O", "4e", 0, 0, 0.1478]], "relaxed_in": "r²SCAN", "starting_structure": "a calculated one from the Alexandria database"}, "ground_state": {"method": "r²SCAN", "program": "our DFT code", "energy_above_hull_meV_per_atom": 15, "magnetic_order": "none"}, "notes_on_the_results": {"notes": ["No conductivity was calculated, since the Boltzmann equation needs every phonon to be real.", "There are imaginary modes at 5 of the 10 wavevectors that were calculated. The lowest calculated mode is 126i cm⁻¹ at the zone-boundary point q = (0, 0, 1). It has 50% of its kinetic energy on O and 49% on Ti, and moves the atoms mostly perpendicular to c. So the crystal would distort at 0 K, unless zero-point motion prevents it. Heat can make such a structure stable, which harmonic phonons can't show.", "The remaining notes are on the crystal's structure and ground state.", "The crystal lies 15 meV per atom above another structure of this formula, a measured one (COD 2107242) in space group P2_1/c."]}, "run_times": {"this_property": ["Our DFT code, r²SCAN single point, 9 runs (7 atoms, 256 k-points): 11 to 26 s each on 4 vCPUs (AMD EPYC), summing to 3.0 min.", "Our DFT code, r²SCAN single point, 40 runs: from 11 s (14 atoms, 128 k-points) to 43 s (28 atoms, 64 k-points) on 16 vCPUs (AMD EPYC), summing to 16 min.", "Our DFT code, r²SCAN DFPT permittivity and Born charges with their ground state (7 atoms, 147 k-points, further k-points of its own for the field's response): 15 s on 4 vCPUs (AMD EPYC).", "phonopy, phonon spectrum and thermal properties from given force constants (7 atoms): 2 s on 4 vCPUs (AMD EPYC).", "phonopy, phonon density of states from given force constants (7 atoms): 2 s on 4 vCPUs (AMD EPYC).", "Together these used 4.4 vCPU-hours."]}}